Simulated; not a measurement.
{"material": "amorphous SiO₂/largely crystalline HfO₂ with an oxide layer of 75% Sr and 25% Ga", "family": "dipole layers between amorphous silica and largely crystalline hafnia", "design": {"dopant": "Sr", "codopant": "Ga", "share": 25}, "added_cations_1e14_per_cm2": {"Ga": 1.81, "Sr": 5.44}, "method": "Learned potentials made this structure. NEP89 quenched the two films, and PET-MAD relaxed them, and then, with every mass set to 25 u, melted the middle of the stack at 5000 K, held it at 3200 K for 4.5 ps, cooled it to 1400 K in 9 ps and then to 100 K, and relaxed it. r²SCAN at 500 eV (PAW, Γ point, dipole correction) then relaxed it for up to 12 steps, towards 0.12 eV/Å. Atoms tagged 0 stayed where the potentials put them, and those tagged 2 moved as one body. The undoped stacks' and crystalline oxides' values were calculated beforehand in the DFT code, with the same PAW files. A threshold shift is the vacuum step of a blank, which is the same stack with a layer of HfO₂, less this stack's.", "check_against_measurements": "This method missed its check: for six elements, differences between mean shifts were 0.32 V off, where 0.25 was allowed and predicting no change gives 0.44. That supports a large change's direction, and not its size. The other quantities are unchecked. No measured shift was compared for Ga. Measured with Sr alone, in other stacks: the most negative of five caps of unknown dose (Kirsch et al., Applied Physics Letters, 2008), whose shifts were 0.25 to 0.6 V in size (Sivasubramani et al., VLSI Symposium 2007).", "limits": "There is no silicon channel, gate metal or fixed charge, and the layer was put at the interface by hand. The potentials have no explicit long-range electrostatics. PET-MAD's energies favour large dipoles more than r²SCAN's do, so it probably exaggerates differences between layers. The slab's free faces can set its gap. The melt's height is fixed by an assumed volume for each oxide, which the added thickness mostly repeats.", "note": "This is one small glass. Its step scatters from glass to glass by 0.6 to 1.2 V, depending on the layer, so only the mean of many is a prediction. A state's shares are as the DFT code divides it among the atoms, and another division would give other shares.", "zero_of_the_shifts": "The blank only adds HfO₂ to HfO₂, which should shift nothing, yet its vacuum step lies 0.26 ± 0.05 V from that of the stack with no layer, for an unknown cause. So the zero of these shifts is unsure by about that much, and those from the blank were mostly more negative than the measured ones.", "threshold_shift_of_all_cells_V": {"mean": -0.777, "standard_error": 0.074, "cells": 128, "mean_from_the_stack_with_no_layer": -0.512}, "r2SCAN": {"vacuum_step_hafnia_less_silica_eV": 0.083, "slab_gap_eV": 3.421, "highest_filled_state_shares": {"Si": 0.0, "O": 0.93, "Hf": 0.01, "Sr": 0.02, "Ga": 0.04}, "lowest_empty_state_shares": {"Si": 0.25, "O": 0.68, "Hf": 0.01, "Sr": 0.06, "Ga": 0.01}, "threshold_shift_V": -1.699, "largest_force_left_eV_per_angstrom": 0.098, "dopants": {"Ga": {"effective_coordination_number": 3.7, "oxygen_bond_angstrom": 1.843, "share_of_its_oxygens_on_Si": 0.0, "share_of_its_oxygens_on_Hf": 0.75}, "Sr": {"effective_coordination_number": 4.95, "oxygen_bond_angstrom": 2.551, "share_of_its_oxygens_on_Si": 0.33, "share_of_its_oxygens_on_Hf": 0.57}}, "Si_O_Si_bridges": 45, "oxygens_on_one_Si": 5, "O_O_bonds": 0}, "structure_from_the_learned_potentials": {"cell_angstrom": [10.5, 10.5, 29.0], "elements": "Si O Si O O O O O O Si O O O O Si Si O Si O Si O O O O Si O Si Si O O Si O O Si Si Si O O O Si O Si O O O Si Si Si Si O O O O O O O O O O O Si Si O O Si O O Si O O O O Hf O O O O O O O O O O O Hf Hf Hf O Hf O O O O O Hf Hf O O Hf O Hf O O O Hf O O O O Hf Hf O O Hf O O O O Hf Hf O O Hf Hf O O Hf O O Hf O O O Hf Hf O O O Hf O Hf O Hf O O Sr O Sr Ga O O O Sr O O O Sr Sr O Ga Sr", "tags": "11101010110010101110000110000110000010011010110111100110111000100001110011112122211211121222111221212222121122212221211121121112211112211221222211111111111111111", "positions_angstrom": [[6.006, 7.809, 11.423], [10.283, 1.218, 10.376], [3.077, 8.088, 11.651], [9.895, 1.526, 6.195], [6.338, 1.053, 11.72], [2.95, 8.216, 5.473], [4.52, 7.266, 11.935], [3.954, 6.67, 8.898], [10.268, 2.123, 13.164], [10.252, 1.024, 12.035], [7.539, 0.433, 5.427], [5.524, 9.154, 5.398], [1.694, 7.205, 11.698], [8.316, 4.594, 7.839], [7.441, 10.384, 11.558], [4.426, 3.384, 8.721], [3.055, 4.008, 12.474], [7.184, 4.8, 8.912], [1.975, 2.448, 10.473], [0.412, 2.685, 6.738], [1.203, 8.597, 7.384], [1.874, 0.763, 8.362], [1.94, 2.366, 6.322], [7.479, 6.391, 9.302], [8.124, 5.913, 10.738], [10.326, 4.081, 6.173], [7.068, 9.426, 5.868], [8.041, 10.284, 8.468], [0.317, 2.795, 8.367], [5.725, 8.276, 9.902], [2.479, 0.151, 13.076], [9.375, 7.399, 7.418], [2.1, 6.208, 6.967], [9.219, 7.242, 5.801], [4.06, 9.236, 6.128], [2.875, 1.327, 7.172], [1.138, 0.132, 12.192], [3.12, 4.274, 8.392], [8.546, 5.795, 5.476], [5.33, 1.302, 12.986], [6.743, 9.022, 12.194], [1.636, 7.568, 6.194], [7.031, 6.559, 11.782], [5.764, 4.244, 8.368], [7.664, 4.339, 10.455], [3.2, 2.842, 11.427], [8.265, 1.59, 6.304], [4.314, 8.221, 9.108], [0.596, 6.819, 10.527], [4.449, 3.077, 10.349], [7.663, 10.127, 9.99], [0.289, 7.352, 5.268], [3.415, 0.221, 6.129], [9.697, 6.135, 11.099], [3.202, 8.767, 10.171], [9.588, 9.929, 8.132], [5.572, 2.707, 13.66], [3.594, 1.351, 12.338], [8.873, 0.105, 12.251], [7.849, 1.303, 7.882], [10.303, 8.498, 8.182], [2.657, 5.803, 8.442], [1.417, 5.884, 9.499], [7.112, 9.356, 7.5], [8.732, 4.411, 6.295], [4.313, 8.902, 7.679], [8.168, 8.371, 5.267], [0.977, 1.741, 9.406], [3.149, 9.208, 12.774], [0.056, 8.119, 9.736], [4.19, 2.051, 7.818], [7.878, 3.098, 5.802], [4.276, 9.973, 18.487], [5.822, 3.506, 17.788], [0.747, 5.942, 20.066], [3.898, 7.597, 15.186], [0.73, 4.309, 23.732], [5.463, 6.286, 17.711], [4.232, 4.31, 23.732], [0.731, 9.558, 23.733], [9.483, 1.9, 21.723], [4.125, 0.743, 20.116], [4.244, 3.257, 19.818], [7.731, 9.557, 23.732], [7.736, 10.307, 18.076], [4.155, 4.572, 18.197], [5.848, 7.216, 19.504], [4.233, 9.558, 23.732], [2.489, 7.277, 19.555], [5.982, 9.875, 21.913], [5.98, 1.902, 21.723], [9.483, 9.875, 21.912], [9.204, 8.972, 18.638], [10.038, 6.39, 17.796], [0.864, 4.692, 18.09], [2.481, 8.408, 23.303], [4.228, 7.118, 23.67], [3.851, 4.638, 16.013], [9.482, 3.158, 23.305], [0.155, 4.011, 16.385], [4.232, 5.743, 22.202], [7.734, 4.308, 23.733], [7.734, 7.116, 23.673], [4.233, 1.868, 23.68], [9.64, 7.258, 19.591], [2.481, 4.627, 21.914], [6.292, 8.858, 18.401], [4.191, 8.431, 19.824], [9.482, 4.622, 21.91], [5.982, 3.158, 23.306], [9.482, 8.407, 23.304], [5.876, 0.884, 18.217], [0.732, 7.116, 23.677], [4.233, 0.496, 22.207], [2.476, 7.154, 21.719], [4.247, 5.902, 20.01], [0.732, 1.867, 23.678], [0.72, 0.782, 20.133], [2.569, 8.929, 15.858], [0.7, 9.979, 18.486], [2.484, 1.905, 21.725], [1.222, 7.297, 15.378], [9.423, 2.136, 19.686], [2.482, 3.16, 23.307], [0.555, 3.295, 19.524], [0.847, 8.484, 19.85], [2.481, 2.098, 19.59], [5.983, 4.625, 21.915], [5.983, 7.151, 21.721], [6.086, 2.376, 19.538], [7.737, 6.456, 19.869], [2.472, 5.948, 18.038], [7.887, 3.338, 19.461], [7.733, 0.493, 22.205], [0.731, 5.745, 22.203], [7.753, 0.766, 20.031], [2.515, 3.376, 17.975], [7.732, 1.866, 23.675], [0.733, 0.495, 22.206], [0.466, 9.541, 16.486], [7.734, 5.742, 22.203], [9.485, 7.15, 21.721], [5.982, 8.408, 23.303], [2.483, 9.879, 21.916], [8.448, 7.631, 15.866], [7.802, 5.45, 16.791], [6.301, 6.002, 14.907], [1.775, 4.988, 14.719], [4.795, 6.189, 15.882], [2.247, 0.21, 14.646], [7.658, 0.29, 16.193], [9.634, 1.001, 18.034], [6.408, 8.782, 15.131], [2.496, 8.66, 17.924], [4.29, 9.923, 16.49], [5.285, 0.129, 14.014], [5.392, 4.896, 13.01], [10.026, 1.377, 15.552], [2.426, 0.651, 18.193], [10.168, 7.774, 16.217], [5.336, 1.719, 15.99]]}, "structure_after_r2SCAN": {"cell_angstrom": [10.5, 10.5, 29.0], "elements": "Si O Si O O O O O O Si O O O O Si Si O Si O Si O O O O Si O Si Si O O Si O O Si Si Si O O O Si O Si O O O Si Si Si Si O O O O O O O O O O O Si Si O O Si O O Si O O O O Hf O O O O O O O O O O O Hf Hf Hf O Hf O O O O O Hf Hf O O Hf O Hf O O O Hf O O O O Hf Hf O O Hf O O O O Hf Hf O O Hf Hf O O Hf O O Hf O O O Hf Hf O O O Hf O Hf O Hf O O Sr O Sr Ga O O O Sr O O O Sr Sr O Ga Sr", "tags": "11101010110010101110000110000110000010011010110111100110111000100001110011112122211211121222111221212222121122212221211121121112211112211221222211111111111111111", "positions_angstrom": [[5.977, 7.838, 11.445], [10.24, 1.23, 10.328], [3.036, 8.142, 11.648], [9.895, 1.526, 6.195], [6.282, 1.05, 11.602], [2.95, 8.216, 5.473], [4.479, 7.333, 11.952], [3.954, 6.67, 8.898], [10.195, 2.258, 13.052], [10.194, 1.098, 11.994], [7.539, 0.433, 5.427], [5.524, 9.154, 5.398], [1.667, 7.234, 11.698], [8.316, 4.594, 7.839], [7.414, 10.4, 11.539], [4.426, 3.384, 8.721], [2.992, 4.093, 12.403], [7.183, 4.798, 8.916], [1.95, 2.48, 10.44], [0.412, 2.685, 6.738], [1.203, 8.597, 7.384], [1.874, 0.763, 8.362], [1.94, 2.366, 6.322], [7.457, 6.394, 9.292], [8.092, 5.922, 10.742], [10.326, 4.081, 6.173], [7.068, 9.426, 5.868], [8.041, 10.284, 8.468], [0.317, 2.795, 8.367], [5.701, 8.294, 9.917], [2.437, 0.263, 13.012], [9.375, 7.399, 7.418], [2.1, 6.208, 6.967], [9.219, 7.242, 5.801], [4.06, 9.236, 6.128], [2.875, 1.327, 7.172], [1.082, 0.216, 12.152], [3.12, 4.274, 8.392], [8.546, 5.795, 5.476], [5.298, 1.363, 12.873], [6.738, 9.042, 12.195], [1.636, 7.568, 6.194], [6.985, 6.568, 11.766], [5.764, 4.244, 8.368], [7.672, 4.343, 10.445], [3.168, 2.906, 11.392], [8.265, 1.59, 6.304], [4.3, 8.224, 9.115], [0.58, 6.828, 10.526], [4.437, 3.097, 10.335], [7.675, 10.093, 9.983], [0.289, 7.352, 5.268], [3.415, 0.221, 6.129], [9.67, 6.155, 11.08], [3.163, 8.774, 10.144], [9.588, 9.929, 8.132], [5.564, 2.784, 13.493], [3.556, 1.423, 12.26], [8.829, 0.168, 12.244], [7.849, 1.303, 7.882], [10.303, 8.498, 8.182], [2.657, 5.803, 8.442], [1.413, 5.904, 9.493], [7.112, 9.356, 7.5], [8.732, 4.411, 6.295], [4.313, 8.902, 7.679], [8.168, 8.371, 5.267], [0.965, 1.738, 9.401], [3.08, 9.305, 12.72], [0.052, 8.129, 9.731], [4.19, 2.051, 7.818], [7.878, 3.098, 5.802], [4.216, 10.202, 18.405], [5.735, 3.721, 17.666], [0.675, 6.179, 19.94], [3.868, 7.815, 15.124], [0.654, 4.563, 23.62], [5.391, 6.51, 17.615], [4.155, 4.564, 23.62], [0.655, 9.812, 23.621], [9.407, 2.154, 21.611], [4.058, 0.989, 19.999], [4.167, 3.495, 19.708], [7.655, 9.811, 23.62], [7.665, 10.55, 17.993], [4.08, 4.79, 18.104], [5.776, 7.448, 19.406], [4.156, 9.812, 23.62], [2.421, 7.502, 19.45], [5.906, 10.129, 21.801], [5.904, 2.156, 21.611], [9.406, 10.129, 21.8], [9.124, 9.207, 18.537], [10.0, 6.664, 17.683], [0.788, 4.932, 18.022], [2.405, 8.662, 23.191], [4.152, 7.372, 23.558], [3.804, 4.833, 15.854], [9.406, 3.412, 23.193], [0.026, 4.25, 16.328], [4.156, 5.997, 22.09], [7.658, 4.563, 23.621], [7.658, 7.37, 23.561], [4.157, 2.122, 23.567], [9.565, 7.504, 19.489], [2.405, 4.881, 21.802], [6.239, 9.079, 18.302], [4.122, 8.662, 19.726], [9.406, 4.876, 21.798], [5.906, 3.412, 23.194], [9.406, 8.661, 23.192], [5.803, 1.113, 18.116], [0.656, 7.37, 23.564], [4.157, 0.75, 22.095], [2.4, 7.408, 21.607], [4.169, 6.139, 19.893], [0.656, 2.121, 23.566], [0.64, 1.017, 20.014], [2.525, 9.134, 15.792], [0.627, 10.208, 18.396], [2.407, 2.159, 21.612], [1.176, 7.531, 15.233], [9.35, 2.379, 19.576], [2.406, 3.414, 23.195], [0.481, 3.527, 19.44], [0.775, 8.717, 19.746], [2.401, 2.329, 19.481], [5.907, 4.88, 21.802], [5.906, 7.405, 21.609], [6.012, 2.606, 19.434], [7.666, 6.693, 19.745], [2.404, 6.177, 17.91], [7.815, 3.573, 19.324], [7.657, 0.747, 22.093], [0.655, 5.999, 22.091], [7.679, 1.014, 19.914], [2.428, 3.614, 17.87], [7.656, 2.12, 23.563], [0.657, 0.749, 22.094], [0.404, 9.762, 16.386], [7.658, 5.996, 22.091], [9.409, 7.405, 21.609], [5.906, 8.662, 23.19], [2.407, 10.133, 21.803], [8.414, 7.839, 15.737], [7.767, 5.667, 16.74], [6.254, 6.192, 14.845], [1.67, 5.186, 14.688], [4.742, 6.397, 15.814], [2.216, 0.411, 14.567], [7.579, 0.52, 16.098], [9.56, 1.224, 17.926], [6.364, 8.949, 15.117], [2.428, 8.88, 17.834], [4.23, 10.156, 16.406], [5.233, 0.213, 13.913], [5.253, 5.009, 13.09], [9.924, 1.535, 15.484], [2.353, 0.882, 18.087], [10.127, 7.992, 16.1], [5.252, 1.909, 15.89]]}, "run_times": ["melt and quench of 2 cells with the learned potential PET-MAD, 64 runs (161 atoms): 2,079 to 7,228 s each on 4 vCPUs (AMD EPYC, Intel Xeon).", "r²SCAN relaxation, 128 runs (161 atoms): 100 to 903 s each on 16 vCPUs (AMD EPYC, Intel Xeon).", "HSE06 single point, 4 runs (161 atoms): 386 to 603 s each on 16 vCPUs (AMD EPYC)."]}